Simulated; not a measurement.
{"material": "amorphous P₅Se₉₅", "family": "selector and phase-change alloys", "design": {"base": "Se", "second": "P", "second_percent": 5, "third": null, "third_percent": 0, "fourth": null, "fourth_percent": 0}, "nominal_atomic_percent": {"P": 5.0, "Se": 95.0}, "method": "A learned potential (a NEP) cooled 6 melts of about 99 atoms (starting temperature 1200 K) at 0.7 K/ps, under 0.3 GPa, and another, PET-MAD, annealed them. r²SCAN+rVV10 then relaxed each glass's atoms and volume at 0 K. The melts were cooled under a load, which was chosen to bring six trial glasses near their measured densities. So fast a quench leaves more disorder than a real glass has, and the composition may really crystallise or unmix. VASP then calculated the cells in r²SCAN+rVV10 at one k-point, without spin. A cell counts as relaxed if no force is over 0.15 eV/Å. A learned potential proposes how the ions follow a strain or a field, and directions in which it slides are pinned. That can leave one cell's modulus a fifth too high. The moduli are Voigt's averages, an upper bound. Neighbours are counted within 0.4 Å of the sum of their covalent radii but not across four-membered rings, and their means are over the atoms. The mean bond length averages each kind of bond's median. The formation energy is from the elements' crystals and molecules, whose runs had their own cutoff and k-meshes, with no correction. The electrons' responses are plain r²SCAN's. The spectrum is of independent electrons on a finer mesh, with the empty bands raised by HSE06's shift. Tauc's line is fitted where α is 100,000 to 400,000 per cm. The index is at 1550 nm, from that spectrum alone. The index leaves out the defects' absorption, below the Tauc gap or under 0.25 eV in r²SCAN. A nearly gapless cell's index can be a fifth from the others'.", "check_against_measurements": {"summary": "Against measurements on chalcogenide films and glasses, this method's mean error, and its root-mean-square error in a change, were: density 3% low and 4% (32 cases, and 1 with no value); Young's modulus 14% low and 20% (32 cases); index 7% high and 11% (18 cases); dielectric constant κ 4% high and 24% (8 cases, and 2 with no value); Tauc gap 22% low and 29% (27 cases). Over amorphous materials of all sorts, they were 1% high and 2% for 50 bond lengths, and 1% high and 13% for 53 coordination numbers. Between like materials the Tauc gap did no better than predicting no change. There were too few cases to judge dielectric constant κ. No formation energy or thermal conductivity was compared.", "properties": {"density": {"bar": "met", "least_change_taken_as_resolved": "10%"}, "Young's modulus": {"bar": "missed, with an error in a change of 20%, against a bar of 13% and 44% for predicting no change", "least_change_taken_as_resolved": "22%"}, "refractive index": {"bar": "missed, with an error in a change of 11%, against a bar of 3.5% and 22% for predicting no change", "least_change_taken_as_resolved": "13%"}, "mean bond length": {"bar": "missed, with an error in a change of 2.7% among films, against a bar of 2% and 22% for predicting no change", "least_change_taken_as_resolved": "4%"}, "mean coordination number": {"bar": "missed, with an error in a change of 13% (15% among films), against a bar of 10% and 69% for predicting no change", "least_change_taken_as_resolved": "17%"}}, "failed": {"Tauc gap, between like materials": "an error in a change of 29%, against a bar of 9% and 24% for predicting no change"}}, "remarks": ["Tauc's line is fitted to the cells' mean r²SCAN spectrum of independent electrons, raised by that much, where α is 100,000 to 400,000 cm⁻¹."], "density_g_per_cm3": {"mean": 4.14, "standard_error": 0.018, "cells": 6}, "youngs_modulus_gpa": {"mean": 12.237, "standard_error": 0.606, "cells": 6}, "refractive_index": {"mean": 2.663, "standard_error": 0.014, "cells": 4}, "static_dielectric_constant": {"mean": 8.536, "standard_error": 0.3, "cells": 4}, "tauc_gap_ev": {"mean": 1.541, "standard_error": 0.013, "cells": 4}, "mean_coordination": {"mean": 2.05, "standard_error": 0.004, "cells": 6}, "mean_bond_length_angstrom": {"mean": 2.345, "standard_error": 0.002, "cells": 6}, "formation_energy_ev_per_atom": {"mean": 0.084, "standard_error": 0.003, "cells": 6}, "reuss_lower_bound_on_youngs_modulus_gpa": 11.116, "neighbours": {"P": {"Se": {"number": 3.533, "median_distance_angstrom": 2.277}}, "Se": {"P": {"number": 0.188, "median_distance_angstrom": 2.277}, "Se": {"number": 1.784, "median_distance_angstrom": 2.359}}}, "spectrum": {"note": "Near and below the gap it includes the defect states that so fast a quench leaves.", "photon_energy_ev": [0.5, 1.0, 1.5, 2.0, 2.5, 3.0, 3.5, 4.0, 4.5], "epsilon_2": [0.0, 0.003, 0.365, 1.398, 4.781, 7.221, 8.031, 8.063, 7.397]}, "notes_on_the_results": {"remarks": ["HSE06's highest filled and lowest empty levels at Γ, which may be a defect's, lie 1.16, 1.56, 1.37, 1.89 eV apart in the cells. It puts the six levels on each side of the gap 0.59 eV further apart, on average, than r²SCAN does.", "The cells' own indices are 2.680, 2.693, 2.646, 2.632, and those cells' mean density is 4.137 g/cm³."]}, "run_times": ["melt and quench on a learned NEP in LAMMPS, and an anneal on PET-MAD-S 1.6, 6 runs (97 to 101 atoms): 1,385 to 1,611 s each on 4 vCPUs (AMD EPYC).", "r²SCAN+rVV10 relaxation in VASP, 6 runs (97 to 101 atoms): 690 to 3,545 s each on 16 vCPUs (AMD EPYC).", "r²SCAN response to a field in VASP, 4 runs (97 to 101 atoms): 1,342 to 4,060 s each on 16 vCPUs (AMD EPYC, Intel Xeon).", "r²SCAN+rVV10 force constants in VASP, 4 runs (97 to 101 atoms): 524 to 900 s each on 16 vCPUs (AMD EPYC, Intel Xeon).", "r²SCAN+rVV10 elastic constants in VASP, 6 runs (97 to 101 atoms): 847 to 2,192 s each on 16 vCPUs (AMD EPYC, Intel Xeon).", "HSE06 levels in VASP, 4 runs (97 to 101 atoms): 195 to 367 s each on 16 vCPUs (AMD EPYC).", "r²SCAN optical spectrum in VASP, 4 runs (97 to 101 atoms): 494 to 1,038 s each on 16 vCPUs (AMD EPYC)."]}